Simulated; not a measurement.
{"formula": "RbBeAsO4", "space_group": "Pna2_1", "property": "spin–orbit splittings at the band edges", "method": {"name": "r²SCAN with spin–orbit coupling", "program": "dft", "known_error": "In our tests on 11 semiconductors with no atom heavier than tellurium, r²SCAN's split-off energies were typically 5% under the measured ones (in Carrier and Wei, arXiv:cond-mat/0403409), while its gaps are usually too narrow, and its spin splittings have had only one test against measurement (Sakano et al., arXiv:1205.3005)."}, "notes": ["The bands, and so the gap, were made self-consistent with spin–orbit coupling, with no atom moved.", "The remaining notes are on the crystal's structure and ground state.", "The gap in r²SCAN is typically 20 to 30% too narrow, by our tests."], "structure": {"cell": {"a": 8.979, "b": 8.808, "c": 5.101}, "sites": [["Rb", "4a", 0.0046, 0.2045, 0], ["Be", "4a", 0.1814, 0.4094, 0.4924], ["As", "4a", 0.183, 0.5836, 0.9908], ["O", "4a", -0.0016, 0.6049, 0.9836], ["O", "4a", 0.241, 0.4433, 0.7885], ["O", "4a", 0.2441, 0.2477, 0.3839], ["O", "4a", 0.2425, 0.5445, 0.2971]], "relaxed_in": "r²SCAN", "starting_structure": "a guess, made by putting other elements into another crystal's structure, and relaxing or resizing it with learned potentials"}, "values": {"r²SCAN_gap_without_the_coupling_eV": 4.82, "r²SCAN_gap_with_the_coupling_eV": 4.82, "valence_top_at": "Γ", "conduction_bottom_at": "Γ", "valence_spin_splitting_meV": 0, "valence_spin_splitting_coefficient_α_eV_Å": "under 0.05", "conduction_spin_splitting_meV": 0, "conduction_spin_splitting_coefficient_α_eV_Å": "under 0.05"}, "ground_state": {"method": "r²SCAN", "program": "dft", "energy_above_hull_meV_per_atom": 0, "magnetic_order": "none"}, "notes_on_the_results": {"notes": ["Without the coupling, neither edge is a threefold level that lies clear of the other bands, so no split-off energy is given.", "Spins at the valence edge: the band's two branches lie within 1 meV of each other. Near Γ they have no splitting that is linear in k, or one with a coefficient under 0.05 eV Å. The fit gives about 0.011, which is too small to be resolved here.", "Spins at the conduction edge: the band's two branches lie within 1 meV of each other. Near Γ they have no splitting that is linear in k, or one with a coefficient under 0.05 eV Å."]}, "run_times": {"this_property": ["r²SCAN+SOC single point with band energies (28 atoms, 24 k-points, with a search for the band edges over many further k-points): 1.8 min on 16 vCPUs (Intel Xeon)."]}}